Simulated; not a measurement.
{"formula": "Y2Ni3Al9", "space_group": "C2/c", "property": "electric field gradients and quadrupole couplings", "method": {"name": "r²SCAN", "program": "our DFT code", "known_error": "In our tests on 74 crystals, 83 quadrupole couplings of various elements lay typically 10% from the measured ones, and within 25% four times in five, though small ones can be far off."}, "notes": ["The gradients are for atoms at rest. Vzz is the tensor's principal value of largest size. A coupling is the size of eQVzz/h, for the isotope's tabulated quadrupole moment Q (Stone, IAEA, INDC(NDS)-0833, 2021). A site's number counts its element's sites in the structure's order."], "caution": "Some of these results are doubtful; see the notes after them.", "structure": {"cell": {"a": 12.895, "b": 7.388, "c": 10.183, "beta": 114.87}, "sites": [["Y", "8f", 0.1698, 0.0842, 0.25], ["Ni", "4c", 0.25, 0.25, 0], ["Ni", "8f", 0.0855, 0.2437, 0.5007], ["Al", "4e", 0, 0.3675, 0.25], ["Al", "8f", 0.06, 0.0811, 0.9293], ["Al", "8f", 0.0991, 0.4145, 0.0459], ["Al", "8f", 0.1051, 0.3136, 0.7475], ["Al", "8f", 0.2268, 0.4167, 0.4315]], "relaxed_in": "r²SCAN", "starting_structure": "a calculated one from the Alexandria database"}, "values": {"sites": {"Y": {"Vzz_1e21_V_per_m2": -1.13, "asymmetry": 0.63}, "Ni1": {"Vzz_1e21_V_per_m2": -1.26, "asymmetry": 0.59, "isotope": "61Ni", "quadrupole_coupling_size_MHz": 4.94, "highest_NQR_line_MHz": 2.61}, "Ni2": {"Vzz_1e21_V_per_m2": 1.37, "asymmetry": 0.7, "isotope": "61Ni", "quadrupole_coupling_size_MHz": 5.38, "highest_NQR_line_MHz": 2.9}, "Al1": {"Vzz_1e21_V_per_m2": 1.15, "asymmetry": 0.95, "Vzz_axis": "at 80° to its shortest bond (to Ni)", "isotope": "27Al", "quadrupole_coupling_size_MHz": 4.09, "highest_NQR_line_MHz": 1.09}, "Al2": {"Vzz_1e21_V_per_m2": 1.25, "asymmetry": 0.08, "Vzz_axis": "at 70° to its shortest bond (to Ni)", "isotope": "27Al", "quadrupole_coupling_size_MHz": 4.41, "highest_NQR_line_MHz": 1.32}, "Al3": {"Vzz_1e21_V_per_m2": 3.49, "asymmetry": 0.01, "Vzz_axis": "at 76° to its shortest bond (to Ni)", "isotope": "27Al", "quadrupole_coupling_size_MHz": 12.4, "highest_NQR_line_MHz": 3.71}, "Al4": {"Vzz_1e21_V_per_m2": 1.11, "asymmetry": 0.86, "Vzz_axis": "at 87° to its shortest bond (to Ni)", "isotope": "27Al", "quadrupole_coupling_size_MHz": 3.93, "highest_NQR_line_MHz": 1.06}, "Al5": {"Vzz_1e21_V_per_m2": 1.06, "asymmetry": 0.26, "Vzz_axis": "at 61° to its shortest bond (to Ni)", "isotope": "27Al", "quadrupole_coupling_size_MHz": 3.74, "highest_NQR_line_MHz": 1.11}}}, "ground_state": {"method": "r²SCAN", "program": "our DFT code", "energy_above_hull_meV_per_atom": 14, "magnetic_order": "none"}, "notes_on_the_results": {"notes": ["By Löwdin's projections, Al1's p orbital along the axis of Vzz holds 0.68 electrons, and the two across it 0.77 each on average; Al2's p orbital along the axis of Vzz holds 0.72 electrons, and the two across it 0.80 each on average; Al3's p orbital along the axis of Vzz holds 0.62 electrons, and the two across it 0.82 each on average. These counts move charge from anions to cations, so they compare only between sites with like neighbours, and to about 0.03 electron. In our tests such counts followed large changes of a gradient, but not always those of about 10%.", "The gradient at Ni1 and Ni2 is less sure than the known error says. In our repeats of gradients over 0.3 × 10²¹ V/m² that passed our other checks, our DFT code's and VASP's sizes differed by over a quarter at 17 of 48 sites of Ni and 12 of 44 of Ir, against 4% of all others.", "At Y, Ni1 and Ni2, a coarser mesh of k-points may change the gradient by up to a quarter, or by 0.04 × 10²¹ V/m² where it is small.", "Where the asymmetry is near 1, Vzz's sign and axis say little."]}, "run_times": {"this_property": ["Our DFT code, r²SCAN single point with electric field gradients, 2 runs (28 atoms): 17 s (144 k-points) and 22 s (240 k-points) on 16 vCPUs (AMD EPYC).", "Our DFT code, r²SCAN single point (28 atoms, 192 k-points): 29 s on 16 vCPUs (AMD EPYC).", "Together these used 18 vCPU-minutes."]}}